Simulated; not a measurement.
{"formula": "CuNiSbS3", "space_group": "P2_12_12_1", "property": "infrared spectrum", "method": {"name": "r²SCAN, from the harmonic vibrations at Γ and the Born charges", "program": "dft", "known_error": "In our tests of r²SCAN on 200 measured infrared and Raman lines of 41 crystals, half of the frequencies were within 1.6% and nine in ten within 7%, soft ones worst, but no intensity was compared with a measurement."}, "notes": ["By symmetry, the optical modes are 18A, seen in Raman spectra alone; and 17B1 + 17B2 + 17B3, seen in both Raman and infrared spectra.", "Only a few kinds of bond are examined in naming a mode's motion, so it may also stretch others.", "The lines are at their harmonic, transverse frequencies. Stability away from Γ wasn't calculated. Intensities are areas, averaged over directions and for a mole of the formula as it's written. A relative one has the largest as 100, and is null where symmetry forbids the line. Brackets give the direction of the field that is absorbed. Only the main shares of the kinetic energy are given.", "The values leave out spin–orbit coupling.", "The remaining notes are on the crystal's structure and ground state.", "r²SCAN puts Cu's and Ag's filled d levels too high, so such a compound's gap is typically 0.6 to 1.1 eV too narrow, and can close."], "structure": {"cell": {"a": 4.907, "b": 7.44, "c": 12.326}, "sites": [["Cu", "4a", 0.0201, 0.1209, 0.4366], ["Ni", "4a", 0.0081, 0.6291, 0.7488], ["Sb", "4a", 0.0458, 0.1275, 0.1331], ["S", "4a", 0.2146, 0.1253, 0.9094], ["S", "4a", 0.223, 0.6296, 0.9075], ["S", "4a", 0.2191, 0.3768, 0.7045]], "relaxed_in": "r²SCAN", "starting_structure": "a calculated one from the Materials Project"}, "values": {"infrared_active_lines": 51, "strongest_line_cm-1": 338, "its_intensity_km_per_mol": 156, "total_intensity_km_per_mol": 1145, "highest_polar_longitudinal_frequency_cm-1": 362, "lines": [{"frequency_cm-1": 42, "symmetry": "A", "relative_intensity": null, "raman_active": true, "kinetic_energy": "Sb 45%, S 24%, Cu 18%"}, {"frequency_cm-1": 58, "symmetry": "B1 (∥ c)", "relative_intensity": 14, "raman_active": true, "kinetic_energy": "Sb 45%, S 22%, Ni 21%"}, {"frequency_cm-1": 60, "symmetry": "B2 (∥ b)", "relative_intensity": 6, "raman_active": true, "kinetic_energy": "Sb 70%"}, {"frequency_cm-1": 62, "symmetry": "A", "relative_intensity": null, "raman_active": true, "kinetic_energy": "Sb 56%, Cu 21%"}, {"frequency_cm-1": 66, "symmetry": "B1 (∥ c)", "relative_intensity": 0, "raman_active": true, "kinetic_energy": "Sb 45%, Cu 33%, S 19%"}, {"frequency_cm-1": 73, "symmetry": "B3 (∥ a)", "relative_intensity": 8, "raman_active": true, "kinetic_energy": "Sb 51%, Cu 32%"}, {"frequency_cm-1": 81, "symmetry": "B3 (∥ a)", "relative_intensity": 31, "raman_active": true, "kinetic_energy": "Cu 40%, Sb 31%, Ni 15%"}, {"frequency_cm-1": 84, "symmetry": "A", "relative_intensity": null, "raman_active": true, "kinetic_energy": "Cu 51%, Sb 27%"}, {"frequency_cm-1": 85, "symmetry": "B2 (∥ b)", "relative_intensity": 20, "raman_active": true, "kinetic_energy": "Sb 42%, Ni 29%, Cu 18%"}, {"frequency_cm-1": 86, "symmetry": "A", "relative_intensity": null, "raman_active": true, "kinetic_energy": "Sb 40%, Ni 34%"}, {"frequency_cm-1": 88, "symmetry": "B1 (∥ c)", "relative_intensity": 19, "raman_active": true, "kinetic_energy": "Sb 50%, Cu 26%, Ni 17%"}, {"frequency_cm-1": 91, "symmetry": "B3 (∥ a)", "relative_intensity": 11, "raman_active": true, "kinetic_energy": "Cu 48%, Sb 24%, S 17%"}, {"frequency_cm-1": 93, "symmetry": "B1 (∥ c)", "relative_intensity": 7, "raman_active": true, "kinetic_energy": "Cu 41%, Sb 40%, S 17%"}, {"frequency_cm-1": 98, "symmetry": "B3 (∥ a)", "relative_intensity": 0, "raman_active": true, "kinetic_energy": "Sb 88%"}, {"frequency_cm-1": 101, "symmetry": "A", "relative_intensity": null, "raman_active": true, "kinetic_energy": "Sb 33%, Cu 31%, Ni 27%"}, {"frequency_cm-1": 104, "symmetry": "B2 (∥ b)", "relative_intensity": 11, "raman_active": true, "kinetic_energy": "Cu 50%, Ni 21%, Sb 15%"}, {"frequency_cm-1": 110, "symmetry": "B2 (∥ b)", "relative_intensity": 1, "raman_active": true, "kinetic_energy": "Cu 60%, Sb 22%"}, {"frequency_cm-1": 110, "symmetry": "A", "relative_intensity": null, "raman_active": true, "kinetic_energy": "Sb 41%, Cu 37%"}, {"frequency_cm-1": 117, "symmetry": "B2 (∥ b)", "relative_intensity": 2, "raman_active": true, "kinetic_energy": "Cu 39%, Sb 24%, Ni 23%"}, {"frequency_cm-1": 120, "symmetry": "A", "relative_intensity": null, "raman_active": true, "kinetic_energy": "Cu 60%, Sb 17%"}, {"frequency_cm-1": 128, "symmetry": "B2 (∥ b)", "relative_intensity": 5, "raman_active": true, "kinetic_energy": "Sb 44%, Cu 31%"}, {"frequency_cm-1": 128, "symmetry": "B3 (∥ a)", "relative_intensity": 0, "raman_active": true, "kinetic_energy": "Cu 63%, Sb 18%"}, {"frequency_cm-1": 128, "symmetry": "B1 (∥ c)", "relative_intensity": 51, "raman_active": true, "kinetic_energy": "Cu 51%, Sb 23%, Ni 16%"}, {"frequency_cm-1": 139, "symmetry": "B3 (∥ a)", "relative_intensity": 15, "raman_active": true, "kinetic_energy": "Ni 46%, Cu 41%"}, {"frequency_cm-1": 144, "symmetry": "B1 (∥ c)", "relative_intensity": 4, "raman_active": true, "kinetic_energy": "Cu 48%, Ni 35%"}, {"frequency_cm-1": 148, "symmetry": "A", "relative_intensity": null, "raman_active": true, "kinetic_energy": "Ni 49%, S 28%, Cu 19%"}, {"frequency_cm-1": 155, "symmetry": "B2 (∥ b)", "relative_intensity": 10, "raman_active": true, "kinetic_energy": "Ni 43%, Cu 31%, S 19%"}, {"frequency_cm-1": 165, "symmetry": "B3 (∥ a)", "relative_intensity": 48, "raman_active": true, "kinetic_energy": "Ni 53%, S 28%"}, {"frequency_cm-1": 178, "symmetry": "B1 (∥ c)", "relative_intensity": 46, "raman_active": true, "kinetic_energy": "Ni 38%, Cu 28%, S 19%"}, {"frequency_cm-1": 189, "symmetry": "A", "relative_intensity": null, "raman_active": true, "kinetic_energy": "Ni 47%, S 34%, Sb 15%"}, {"frequency_cm-1": 193, "symmetry": "B2 (∥ b)", "relative_intensity": 8, "raman_active": true, "kinetic_energy": "Ni 45%, S 29%, Sb 17%"}, {"frequency_cm-1": 222, "symmetry": "B3 (∥ a)", "relative_intensity": 11, "raman_active": true, "kinetic_energy": "Ni 64%, S 19%"}, {"frequency_cm-1": 223, "symmetry": "B1 (∥ c)", "relative_intensity": 6, "raman_active": true, "kinetic_energy": "Ni 60%, S 23%"}, {"frequency_cm-1": 231, "symmetry": "B2 (∥ b)", "relative_intensity": 1, "raman_active": true, "kinetic_energy": "S 75%"}, {"frequency_cm-1": 231, "symmetry": "B3 (∥ a)", "relative_intensity": 14, "raman_active": true, "kinetic_energy": "S 80%"}, {"frequency_cm-1": 234, "symmetry": "B1 (∥ c)", "relative_intensity": 25, "raman_active": true, "kinetic_energy": "S 67%, Cu 20%", "motion": "stretches Cu–S"}, {"frequency_cm-1": 243, "symmetry": "A", "relative_intensity": null, "raman_active": true, "kinetic_energy": "S 74%, Cu 15%", "motion": "stretches Cu–S"}, {"frequency_cm-1": 269, "symmetry": "A", "relative_intensity": null, "raman_active": true, "kinetic_energy": "S 85%", "motion": "stretches Cu–S"}, {"frequency_cm-1": 272, "symmetry": "B1 (∥ c)", "relative_intensity": 19, "raman_active": true, "kinetic_energy": "S 83%", "motion": "stretches Cu–S"}, {"frequency_cm-1": 273, "symmetry": "B2 (∥ b)", "relative_intensity": 6, "raman_active": true, "kinetic_energy": "S 84%", "motion": "stretches Cu–S"}, {"frequency_cm-1": 278, "symmetry": "B2 (∥ b)", "relative_intensity": 5, "raman_active": true, "kinetic_energy": "S 91%"}, {"frequency_cm-1": 283, "symmetry": "B3 (∥ a)", "relative_intensity": 42, "raman_active": true, "kinetic_energy": "S 82%", "motion": "stretches Cu–S"}, {"frequency_cm-1": 286, "symmetry": "A", "relative_intensity": null, "raman_active": true, "kinetic_energy": "S 93%"}, {"frequency_cm-1": 288, "symmetry": "B3 (∥ a)", "relative_intensity": 5, "raman_active": true, "kinetic_energy": "S 87%"}, {"frequency_cm-1": 293, "symmetry": "B1 (∥ c)", "relative_intensity": 0, "raman_active": true, "kinetic_energy": "S 94%"}, {"frequency_cm-1": 293, "symmetry": "B3 (∥ a)", "relative_intensity": 7, "raman_active": true, "kinetic_energy": "S 92%"}, {"frequency_cm-1": 295, "symmetry": "B2 (∥ b)", "relative_intensity": 0, "raman_active": true, "kinetic_energy": "S 95%", "motion": "stretches Ni–S and Cu–S"}, {"frequency_cm-1": 295, "symmetry": "A", "relative_intensity": null, "raman_active": true, "kinetic_energy": "S 86%", "motion": "stretches Cu–S"}, {"frequency_cm-1": 296, "symmetry": "B1 (∥ c)", "relative_intensity": 2, "raman_active": true, "kinetic_energy": "S 95%", "motion": "stretches Ni–S"}, {"frequency_cm-1": 307, "symmetry": "A", "relative_intensity": null, "raman_active": true, "kinetic_energy": "S 87%"}, {"frequency_cm-1": 308, "symmetry": "B2 (∥ b)", "relative_intensity": 63, "raman_active": true, "kinetic_energy": "S 86%"}, {"frequency_cm-1": 310, "symmetry": "B3 (∥ a)", "relative_intensity": 11, "raman_active": true, "kinetic_energy": "S 91%"}, {"frequency_cm-1": 317, "symmetry": "B1 (∥ c)", "relative_intensity": 53, "raman_active": true, "kinetic_energy": "S 87%"}, {"frequency_cm-1": 323, "symmetry": "A", "relative_intensity": null, "raman_active": true, "kinetic_energy": "S 92%"}, {"frequency_cm-1": 325, "symmetry": "B2 (∥ b)", "relative_intensity": 0, "raman_active": true, "kinetic_energy": "S 95%"}, {"frequency_cm-1": 326, "symmetry": "B3 (∥ a)", "relative_intensity": 0, "raman_active": true, "kinetic_energy": "S 96%", "motion": "stretches Ni–S"}, {"frequency_cm-1": 331, "symmetry": "B1 (∥ c)", "relative_intensity": 21, "raman_active": true, "kinetic_energy": "S 85%", "motion": "stretches Ni–S"}, {"frequency_cm-1": 331, "symmetry": "A", "relative_intensity": null, "raman_active": true, "kinetic_energy": "S 71%, Ni 27%", "motion": "stretches Ni–S"}, {"frequency_cm-1": 334, "symmetry": "B1 (∥ c)", "relative_intensity": 9, "raman_active": true, "kinetic_energy": "S 75%, Ni 22%", "motion": "stretches Ni–S"}, {"frequency_cm-1": 338, "symmetry": "B3 (∥ a)", "relative_intensity": 100, "raman_active": true, "kinetic_energy": "S 73%, Ni 24%"}, {"frequency_cm-1": 339, "symmetry": "B2 (∥ b)", "relative_intensity": 0, "raman_active": true, "kinetic_energy": "S 69%, Ni 28%", "motion": "stretches Ni–S"}, {"frequency_cm-1": 351, "symmetry": "B3 (∥ a)", "relative_intensity": 4, "raman_active": true, "kinetic_energy": "S 85%", "motion": "stretches Ni–S and Cu–S"}, {"frequency_cm-1": 351, "symmetry": "B1 (∥ c)", "relative_intensity": 4, "raman_active": true, "kinetic_energy": "S 83%"}, {"frequency_cm-1": 352, "symmetry": "B2 (∥ b)", "relative_intensity": 0, "raman_active": true, "kinetic_energy": "S 90%"}, {"frequency_cm-1": 356, "symmetry": "B1 (∥ c)", "relative_intensity": 2, "raman_active": true, "kinetic_energy": "S 78%, Ni 20%", "motion": "stretches Ni–S and Cu–S"}, {"frequency_cm-1": 359, "symmetry": "B3 (∥ a)", "relative_intensity": 0, "raman_active": true, "kinetic_energy": "S 71%, Ni 28%", "motion": "stretches Ni–S"}, {"frequency_cm-1": 360, "symmetry": "A", "relative_intensity": null, "raman_active": true, "kinetic_energy": "S 71%, Ni 28%", "motion": "stretches Ni–S"}, {"frequency_cm-1": 362, "symmetry": "B2 (∥ b)", "relative_intensity": 4, "raman_active": true, "kinetic_energy": "S 60%, Ni 39%", "motion": "stretches Ni–S"}, {"frequency_cm-1": 362, "symmetry": "A", "relative_intensity": null, "raman_active": true, "kinetic_energy": "S 79%, Ni 19%", "motion": "stretches Ni–S"}]}, "ground_state": {"method": "r²SCAN", "program": "dft", "energy_above_hull_meV_per_atom": 0, "magnetic_order": "none"}, "notes_on_the_results": {"notes": ["The Born charges, as means over directions and each element's atoms, are 0.66 for Cu, −0.51 for Ni, 3.75 for Sb and −1.30 for S. A line's dipole needn't follow from the mean Born charges, since their principal values run from 0.39 to 0.90 for Cu, from −2.04 to 1.21 for Ni, from 2.80 to 5.10 for Sb and from −2.81 to 0.02 for S."]}, "run_times": {"this_property": ["r²SCAN DFPT Γ-point phonons, permittivity and Born charges with their ground state (24 atoms, 108 k-points, further k-points of its own for the field's response): 13 min on 16 vCPUs (Intel Xeon)."]}}